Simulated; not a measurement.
{"formula": "EuPt2(SO4)4", "space_group": "C2/m", "property": "magnetic ground state among collinear orders", "method": {"name": "r²SCAN", "program": "dft", "known_error": "On compounds whose moments are Eu's in our tests, it told rightly whether a magnet has a net moment or is an antiferromagnet in 40 of 65, gave a net moment to 25 of the 51 antiferromagnets, and gave moments to all 6 that have no magnetic order. Its competing phases and elements may have used any of our builds. Put on one zero, their energies agreed within 0.13 meV per atom in nine of ten, but about one magnetic run in fifty ended in another state."}, "notes": ["The moments are spins alone, and a site's is that within a sphere whose radius is about 0.4 of its atom's shortest bond.", "A label such as Pt1 counts that element's sites, in the structure's order.", "The values with spin–orbit coupling rest on a further run, with no atom moved and the spins started along c. All the others leave it out.", "The polarisation is averaged over about 0.1 eV.", "r²SCAN can make the volume of a compound of divalent Eu 5% too small. It also binds trivalent Eu too weakly, by about 0.6 eV for each Eu atom beyond its usual error, in our test against measurement.", "r²SCAN can choose the wrong magnetic order in a metal."], "caution": "Some of these results are doubtful; see the notes after them.", "values": {"magnetic_order": "ferrimagnetic", "kind_of_order_is_decided_in_this_method": false, "net_moment_μB_per_formula_unit": 5.0, "magnetisation_T": 0.18, "site_moments_μB": {"Eu": 6.21, "Pt1": -0.25, "Pt2": -0.28, "O1": -0.06, "O3": -0.05}, "spin_polarisation_at_fermi_level_percent": 100, "whole_band_gap_of_the_insulating_spin_eV": 3.27, "with_spin_orbit": {"sizes_of_spin_moments_μB": {"Eu": 6.18, "Pt": 0.21}, "net_spin_moment_μB_per_formula_unit": 5.21}, "without_it_on_the_same_k_points": {"sizes_of_spin_moments_μB": {"Eu": 6.21, "Pt": 0.26}, "net_spin_moment_μB_per_formula_unit": 5.0}, "list_of_orders": [{"order": "parallel spins on Eu with Pt2 opposed", "energy_meV_per_magnetic_atom": -4.2}, {"order": "spins opposed in none of the Eu–Eu pairs at 6.39 Å and all at 8.75 Å", "energy_meV_per_magnetic_atom": -2.0}, {"order": "spins opposed in all of the Eu–Eu pairs at 6.39 Å and none at 8.75 Å", "energy_meV_per_magnetic_atom": -1.7}, {"order": "spins opposed in all of the Eu–Eu pairs at 6.39 Å and all at 8.75 Å", "energy_meV_per_magnetic_atom": -0.9}, {"order": "parallel spins", "energy_meV_per_magnetic_atom": 0}]}, "structure": {"cell": {"a": 9.075, "b": 8.987, "c": 8.747, "beta": 111.66}, "sites": [["Eu", "2a", 0, 0, 0], ["Pt", "2c", 0, 0, 0.5], ["Pt", "2d", 0, 0.5, 0.5], ["S", "8j", 0.1607, 0.2492, 0.7401], ["O", "8j", 0.0153, 0.3483, 0.6683], ["O", "8j", 0.1364, 0.1595, 0.866], ["O", "8j", 0.1653, 0.1527, 0.599], ["O", "8j", 0.1954, 0.1632, 0.2048]], "relaxed_in": "r²SCAN", "starting_structure": "a guess, made by putting other elements into another crystal's structure, and relaxing or resizing it with learned potentials"}, "ground_state": {"method": "r²SCAN", "program": "dft", "energy_above_hull_meV_per_atom": 0}, "notes_on_the_results": {"notes": ["By their coarse meshes of k-points, the list's energies can be several meV off.", "Its Eu has a moment of about 6 μB, which marks it as trivalent, or nearly so. The real trivalent ion has no moment in its ground state, since its orbital moment, which is left out here, cancels its spin. r²SCAN also puts its one empty majority-spin 4f level at or just above the Fermi level, which closes any real gap or makes it far too narrow.", "The magnetic order is undecided, since the lowest states are too close to rank with confidence. One of them has opposed spins and no net moment, and the values are for another.", "This is the lowest state found from 16 collinear starts. The list's distances and energies, per Eu, are from rougher runs with fewer k-points, on the structure relaxed from parallel spins. With the full k-points, and relaxed only where that promised a gain, the best other state whose large spins aren't parallel lies 2.2 meV per Eu higher. The list leaves out further states, from +26 up.", "It is a half-metal, with its gap in the minority spin. r²SCAN puts europium's filled 4f states too high, which often closes a gap, and then makes its magnetic order and spin polarisation unreliable. In that functional the crystal's electrons nearly fill whole bands, so the real one may well be a semiconductor.", "Spin–orbit coupling takes the ground state's density of states at the Fermi level from 0.36 to 0.44 per eV per atom."]}}